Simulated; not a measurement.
{"formula": "Li2Ag3PuO6", "space_group": "C2/m", "property": "magnetic ordering temperature, exchange couplings and magnons", "method": {"name": "r²SCAN+U (U = 1 eV on Pu) fit to collinear orders' energies, with a classical Monte Carlo", "program": "The DFT code and UppASD 6.0.2", "known_error": "Our tests had too few crystals with such spins to give its error."}, "notes": ["These values belong to the calculated collinear order, which may well not be the real one, and another order would have others.", "The couplings are from the energies of collinear orders, with the relaxed crystal held. 10 runs were made, in cells of up to 24 atoms. The k-meshes have 30 to 45 points.", "The Curie–Weiss temperature is much rougher than an ordering temperature, and can have the wrong sign where couplings compete.", "With the same couplings, quantum spins S would have mean-field and Curie–Weiss temperatures (S + 1)/S times as large as these classical ones.", "With a U the couplings and magnons may still be too strong. Classical spins order too low, which can hide that in the temperature.", "The remaining notes are on the crystal's structure and ground state.", "r²SCAN+U can choose the wrong magnetic order, or give one to a crystal that really has none."], "caution": "The crystal's structure or ground state is in some doubt; see the notes after the results.", "values": {"curie_temperature_K": null}, "structure": {"cell": {"a": 5.343, "b": 9.223, "c": 6.507, "beta": 106.01}, "sites": [["Li", "4g", 0, 0.1668, 0], ["Ag", "2c", 0, 0, 0.5], ["Ag", "4h", 0, 0.3364, 0.5], ["Pu", "2b", 0, 0.5, 0], ["O", "4i", 0.1241, 0, 0.8288], ["O", "8j", 0.1013, 0.3398, 0.8288]], "relaxed_in": "r²SCAN+U (U = 1 eV on Pu)", "starting_structure": "a calculated one from the Alexandria database"}, "ground_state": {"method": "r²SCAN+U", "program": "dft", "energy_above_hull_meV_per_atom": 34, "magnetic_order": "ferromagnetic", "kind_of_order_is_decided_in_this_method": false}, "notes_on_the_results": {"notes": ["Because of the f moments of Pu, none of the figures below is given as a value.", "They are fitted to E = −Σ J e·e over pairs of unit vectors, so a positive J favours parallel spins. There are 5 couplings, out to 7.8 Å, which take in those of longer bonds. They have as many terms as there are energies, so nothing tests the fit. The spins are Pu 1.0 μB, as their shares of the net moment when all are parallel. Spin–orbit coupling is left out, and the functional describes the f moments of Pu badly, so what follows may be far from the truth. One of the orders lies 0.26 meV per spin below the calculated order.", "The chief couplings in meV, each with the first atom's number of such neighbours: Pu–Pu +0.15 (2 at 5.33 Å), +0.13 (4 at 5.33 Å), −0.24 (2 at 6.51 Å), +0.21 (2 at 7.19 Å), −0.05 (4 at 7.82 Å).", "All of one atom's couplings add up to: Pu +0.56 meV.", "Cooled in UppASD, the model ends in a spiral with a period of about 16 Å, 0.28 meV per spin below this order. That gain is 49.9% of the cooled state's energy. In that state the Pu–Pu pairs at 6.51 Å that are parallel in this order have a mean cosine of −0.87, and the Pu–Pu pairs at 7.19 Å that are parallel in this order have a mean cosine of −0.21.", "In a classical Monte Carlo (UppASD) the cooled state orders at 2.7 K, against 4.3 K in mean field. That state isn't the collinear order that was calculated. The Curie–Weiss temperature is +2.2 K for these classical spins.", "The remaining notes are on the crystal's structure and ground state.", "The ground state's moments on plutonium are the spins alone, without the orbital moments that spin–orbit coupling brings. The real moments on plutonium, and their order, may be quite different, or they may vanish.", "The magnetic order is undecided, since the lowest states are too close to rank with confidence.", "The gap depends on the order: in r²SCAN+U and on the same k-points, another state, with opposed spins and no net moment, has a gap that is 0.14 eV wider."]}, "run_times": {"this_property": ["r²SCAN+U single point, 4 runs (24 atoms, spin-polarised): from 60 s to 99 s (both of those: 32 k-points) on 4 vCPUs (Intel Xeon), summing to 5.3 min.", "r²SCAN+U single point, 6 runs (24 atoms, spin-polarised): from 9 s to 42 s (both of those: 36 k-points) on 16 vCPUs, summing to 2.3 min.", "UppASD, classical Heisenberg Monte Carlo temperature scan with the model's ground state (1 spin and 7 couplings per cell, supercells of some thousands of spins): 29 s on 16 vCPUs (Intel Xeon).", "Together these used 66 vCPU-minutes."]}}